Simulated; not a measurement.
{"material": "amorphous Ga₀.₆Ge₀.₄O₁.₇ on GaN", "family": "amorphous insulators on GaN and silicon carbide", "design": {"channel": "GaN", "host": "Ga", "guest": "Ge", "share": 0.4, "nitrogen": 0}, "what": "one cell of amorphous Ga₀.₆Ge₀.₄O₁.₇", "formula": "Ga26Ge17O73", "method": "Quenched from the melt with the learned potential PET-MAD, which also gave the vibrations, and relaxed with its cell in r²SCAN (our DFT code). The gap with vibrations is from one snapshot, so its difference from the gap at rest is noisy. A gap is at Γ. It passes over one filled level for every 20 anions, and up to as many empty ones that are spread over fewer than ten atoms. The optical permittivity is from r²SCAN in VASP.", "check_against_measurements": {"summary": "Barriers for holes were compared with 18 photoemission values from three groups, mostly of simple oxides on GaN. A change of insulator within one group's values was 0.63 eV off, against 1.03 eV for predicting no change, but among the metal oxides alone it was hardly better than predicting no change. Barriers for electrons failed the same check (1.6 eV off, no better than no change), and oxynitrides, the interface's own dipole and the other properties are unchecked.", "properties": {"barrier for holes": {"bar": "missed, with an error in a change of 0.63 eV, where 0.5 was allowed and predicting no change gives 1.03", "least_change_taken_as_resolved": "0.65 eV"}}, "failed": {"barrier for electrons": "an error in a change of 1.63 eV, against a bar of 0.50 and 1.60 for predicting no change"}}, "known_limit": "Against 12 measured cases on GaN and SiC, ten of this method's conduction edges were within about 0.8 eV, as often high as low. MgO's was about 3 eV too low, and that of an oxide of Al and Ti 1.5 eV too high. So a change in the barrier for electrons between insulators was no better than predicting none.", "caveats": ["By our own rule, a cell is partly crystallised if its cations' strongest Bragg peak is over half a perfect crystal's. Glassy ones have 0.15 to 0.4 of it, and some lie between.", "The hybrid's gaps of these glasses can miss those of real films by about 2 eV either way. Silica's is 9.9 eV against a measured 8.9 (Afanas'ev and Stesmans, 2000), and MgO's barriers on GaN are 2.3 eV for holes and 0.1 for electrons, against a measured 1.2 and 2.8 (Supardan and colleagues, 2019)."], "quench_ps": 15.0, "partly_crystallised": false, "density_g_cm3": 4.036, "optical_permittivity_zz": 2.87, "gap_ev": {"r2scan": 3.078, "hse06": 4.236, "dielectric_dependent_pbe0": 5.983, "dielectric_dependent_pbe0_with_vibrations": 5.7}, "cations": {"Ga": {"anions_around": 4.385, "median_bond_angstrom": 1.883}, "Ge": {"anions_around": 4.176, "median_bond_angstrom": 1.758}}, "largest_force_left_ev_angstrom": 0.061, "structure_from_learned_potential": {"lattice_angstrom": [[12.016, 0.0, 0.0], [0.0, 12.016, 0.0], [0.0, 0.0, 12.016]], "sites_fractional": [["O", 0.3294, 0.622, 0.3756], ["O", 0.1093, 0.5777, 0.7338], ["O", 0.437, 0.6578, 0.016], ["O", 0.1701, 0.9353, 0.206], ["Ga", 0.5554, 0.2993, 0.0068], ["O", 0.0147, 0.7657, 0.6262], ["O", 0.4221, 0.8871, 0.0116], ["Ga", 0.0819, 0.0091, 0.3117], ["Ge", 0.1663, 0.4857, 0.827], ["Ga", 0.3154, 0.7683, 0.3246], ["O", 0.2144, 0.9481, 0.8847], ["Ga", 0.9503, 0.0703, 0.049], ["Ga", 0.7466, 0.1169, 0.4315], ["O", 0.992, 0.9396, 0.9851], ["Ga", 0.2149, 0.1373, 0.4736], ["O", 0.7071, 0.2633, 0.0562], ["Ga", 0.6825, 0.6854, 0.0016], ["Ge", 0.8328, 0.2891, 0.98], ["Ga", 0.0111, 0.0233, 0.6032], ["Ga", 0.2245, 0.0478, 0.7487], ["O", 0.2826, 0.9357, 0.6627], ["O", 0.8292, 0.7359, 0.0], ["O", 0.1547, 0.1583, 0.3281], ["O", 0.8777, 0.9493, 0.5975], ["Ga", 0.0394, 0.7383, 0.473], ["Ge", 0.8007, 0.4967, 0.6234], ["O", 0.102, 0.0264, 0.4757], ["O", 0.971, 0.0634, 0.2062], ["O", 0.556, 0.6766, 0.4385], ["O", 0.7026, 0.3853, 0.2838], ["O", 0.921, 0.5752, 0.6185], ["Ga", 0.4584, 0.5633, 0.4308], ["O", 0.1806, 0.16, 0.6327], ["Ge", 0.5608, 0.7648, 0.5509], ["Ge", 0.0482, 0.4123, 0.038], ["O", 0.103, 0.6094, 0.4325], ["Ge", 0.98, 0.6558, 0.7417], ["Ge", 0.4742, 0.7825, 0.1003], ["O", 0.2163, 0.7738, 0.0278], ["O", 0.8678, 0.7465, 0.4694], ["O", 0.6906, 0.5373, 0.9867], ["O", 0.5124, 0.2463, 0.4663], ["O", 0.0277, 0.8519, 0.3663], ["O", 0.8424, 0.3633, 0.6612], ["O", 0.0727, 0.996, 0.7419], ["Ga", 0.3965, 0.3286, 0.4178], ["Ge", 0.9205, 0.2792, 0.5766], ["O", 0.2676, 0.2908, 0.491], ["O", 0.611, 0.7275, 0.8658], ["O", 0.5306, 0.6878, 0.6714], ["O", 0.5308, 0.2072, 0.8952], ["O", 0.3106, 0.1521, 0.8208], ["Ge", 0.4045, 0.4477, 0.6932], ["Ga", 0.7809, 0.4981, 0.8754], ["O", 0.7774, 0.3486, 0.8628], ["O", 0.2512, 0.4114, 0.7208], ["Ge", 0.3576, 0.5362, 0.0255], ["O", 0.1924, 0.7105, 0.2431], ["O", 0.8076, 0.0053, 0.0731], ["O", 0.4469, 0.4176, 0.0351], ["O", 0.4258, 0.8021, 0.2327], ["Ga", 0.4678, 0.6807, 0.8183], ["Ga", 0.2161, 0.5628, 0.2866], ["O", 0.9312, 0.1865, 0.9594], ["Ga", 0.066, 0.8978, 0.8594], ["O", 0.9176, 0.5718, 0.8604], ["O", 0.3123, 0.5103, 0.1645], ["O", 0.4111, 0.4769, 0.5517], ["O", 0.4717, 0.4417, 0.3382], ["O", 0.7208, 0.4799, 0.5022], ["O", 0.5255, 0.2739, 0.158], ["O", 0.4849, 0.8855, 0.5347], ["O", 0.6324, 0.0602, 0.5061], ["O", 0.7162, 0.1374, 0.2774], ["Ga", 0.8741, 0.8584, 0.3653], ["Ga", 0.6685, 0.2614, 0.2078], ["Ga", 0.8714, 0.8578, 0.0808], ["Ge", 0.5055, 0.1216, 0.537], ["O", 0.9404, 0.1547, 0.6319], ["O", 0.3318, 0.2928, 0.2736], ["Ga", 0.9728, 0.6632, 0.9867], ["Ge", 0.8581, 0.8096, 0.6059], ["O", 0.2554, 0.5424, 0.9257], ["Ga", 0.0464, 0.4701, 0.4365], ["O", 0.0502, 0.3553, 0.5488], ["Ga", 0.4231, 0.3883, 0.1958], ["O", 0.0851, 0.3869, 0.8938], ["O", 0.0014, 0.7652, 0.1152], ["O", 0.9043, 0.3909, 0.0573], ["Ga", 0.1795, 0.2909, 0.2535], ["Ge", 0.3438, 0.9238, 0.537], ["O", 0.1281, 0.3188, 0.1143], ["Ga", 0.1886, 0.31, 0.6211], ["O", 0.8227, 0.2602, 0.4581], ["O", 0.9134, 0.453, 0.3721], ["O", 0.2678, 0.8477, 0.4419], ["O", 0.7162, 0.5462, 0.7329], ["O", 0.697, 0.7939, 0.604], ["O", 0.493, 0.0992, 0.6802], ["O", 0.8408, 0.745, 0.7395], ["Ge", 0.4426, 0.192, 0.7826], ["O", 0.3458, 0.7651, 0.8227], ["O", 0.0586, 0.5557, 0.0587], ["O", 0.4552, 0.3144, 0.702], ["Ga", 0.6865, 0.7025, 0.7363], ["Ge", 0.1372, 0.8085, 0.1461], ["Ga", 0.815, 0.0261, 0.2271], ["O", 0.6159, 0.7697, 0.106], ["O", 0.8449, 0.0101, 0.3862], ["O", 0.1484, 0.4302, 0.3248], ["Ge", 0.7843, 0.3995, 0.3969], ["O", 0.4433, 0.5291, 0.8035], ["O", 0.3662, 0.0653, 0.4844], ["O", 0.0329, 0.7471, 0.8588], ["O", 0.8128, 0.8639, 0.2289], ["Ge", 0.3047, 0.8455, 0.9346]]}, "structure_after_r2scan": {"lattice_angstrom": [[12.018, -0.126, -0.088], [-0.126, 12.202, -0.11], [-0.088, -0.11, 11.83]], "sites_fractional": [["O", 0.3297, 0.6254, 0.3821], ["O", 0.1112, 0.5806, 0.7348], ["O", 0.4369, 0.6594, 0.0238], ["O", 0.1693, 0.937, 0.2058], ["Ga", 0.5556, 0.3157, 0.007], ["O", 0.0153, 0.762, 0.6249], ["O", 0.4276, 0.8847, 0.0125], ["Ga", 0.0809, 0.0138, 0.3067], ["Ge", 0.1643, 0.4886, 0.828], ["Ga", 0.3196, 0.7679, 0.3285], ["O", 0.2182, 0.9425, 0.8873], ["Ga", 0.9429, 0.069, 0.0432], ["Ga", 0.7439, 0.114, 0.4273], ["O", 0.9893, 0.9404, 0.9807], ["Ga", 0.2182, 0.1371, 0.4718], ["O", 0.7042, 0.2665, 0.0543], ["Ga", 0.6817, 0.6803, 0.0058], ["Ge", 0.8305, 0.2908, 0.9803], ["Ga", 0.013, 0.0256, 0.603], ["Ga", 0.2279, 0.0468, 0.753], ["O", 0.2925, 0.9395, 0.6682], ["O", 0.8288, 0.7307, 0.9979], ["O", 0.1569, 0.1596, 0.3239], ["O", 0.8825, 0.945, 0.5988], ["Ga", 0.0376, 0.7387, 0.4683], ["Ge", 0.8015, 0.4921, 0.623], ["O", 0.1006, 0.0295, 0.4719], ["O", 0.9667, 0.0627, 0.2038], ["O", 0.5585, 0.6801, 0.4356], ["O", 0.703, 0.3759, 0.2794], ["O", 0.9238, 0.5689, 0.6146], ["Ga", 0.4606, 0.5668, 0.4297], ["O", 0.1835, 0.1569, 0.6353], ["Ge", 0.5618, 0.7686, 0.5507], ["Ge", 0.0483, 0.4159, 0.0407], ["O", 0.0991, 0.6103, 0.4288], ["Ge", 0.9817, 0.6544, 0.7393], ["Ge", 0.4781, 0.7845, 0.1046], ["O", 0.2212, 0.7719, 0.0317], ["O", 0.8652, 0.746, 0.4657], ["O", 0.6891, 0.5335, 0.9889], ["O", 0.5126, 0.2499, 0.4631], ["O", 0.0268, 0.8511, 0.3651], ["O", 0.8427, 0.3613, 0.6605], ["O", 0.0766, 0.9948, 0.7424], ["Ga", 0.3982, 0.3383, 0.4265], ["Ge", 0.92, 0.2769, 0.5765], ["O", 0.2687, 0.2877, 0.4939], ["O", 0.6121, 0.7199, 0.8667], ["O", 0.5298, 0.6871, 0.6676], ["O", 0.5356, 0.2309, 0.8864], ["O", 0.3152, 0.149, 0.8299], ["Ge", 0.3987, 0.4462, 0.6906], ["Ga", 0.7812, 0.4975, 0.877], ["O", 0.777, 0.3503, 0.8617], ["O", 0.2464, 0.4148, 0.7198], ["Ge", 0.3543, 0.5411, 0.0353], ["O", 0.1931, 0.7123, 0.2469], ["O", 0.8032, 0.999, 0.0656], ["O", 0.4467, 0.4277, 0.0413], ["O", 0.4295, 0.8079, 0.2382], ["Ga", 0.4674, 0.6782, 0.8157], ["Ga", 0.2099, 0.5661, 0.295], ["O", 0.924, 0.1871, 0.9604], ["Ga", 0.0686, 0.8955, 0.8587], ["O", 0.9191, 0.5702, 0.8591], ["O", 0.3062, 0.5119, 0.1718], ["O", 0.4086, 0.4731, 0.5458], ["O", 0.478, 0.4459, 0.3393], ["O", 0.7186, 0.4727, 0.5007], ["O", 0.5208, 0.2763, 0.1546], ["O", 0.4865, 0.886, 0.5347], ["O", 0.6276, 0.0638, 0.5018], ["O", 0.7121, 0.1301, 0.2708], ["Ga", 0.8741, 0.8586, 0.3637], ["Ga", 0.6621, 0.2519, 0.2049], ["Ga", 0.8736, 0.8566, 0.0741], ["Ge", 0.5048, 0.1284, 0.534], ["O", 0.9411, 0.1541, 0.6302], ["O", 0.3314, 0.3002, 0.2789], ["Ga", 0.974, 0.6622, 0.9871], ["Ge", 0.8597, 0.8072, 0.6057], ["O", 0.2607, 0.5438, 0.9244], ["Ga", 0.0454, 0.4706, 0.4441], ["O", 0.0505, 0.3527, 0.5522], ["Ga", 0.4234, 0.3905, 0.1991], ["O", 0.0851, 0.3892, 0.8945], ["O", 0.0039, 0.7672, 0.1119], ["O", 0.9049, 0.3923, 0.0594], ["Ga", 0.1796, 0.295, 0.2578], ["Ge", 0.3471, 0.9266, 0.5385], ["O", 0.1269, 0.3244, 0.1171], ["Ga", 0.1876, 0.3048, 0.6231], ["O", 0.8208, 0.2556, 0.4561], ["O", 0.9136, 0.4457, 0.3758], ["O", 0.2676, 0.8488, 0.4439], ["O", 0.7165, 0.5435, 0.7313], ["O", 0.6978, 0.7966, 0.6068], ["O", 0.495, 0.1063, 0.6791], ["O", 0.8424, 0.7373, 0.7362], ["Ge", 0.4409, 0.197, 0.7809], ["O", 0.3458, 0.7589, 0.8227], ["O", 0.0601, 0.558, 0.0609], ["O", 0.4354, 0.3111, 0.6909], ["Ga", 0.6871, 0.6979, 0.7347], ["Ge", 0.1401, 0.8081, 0.1488], ["Ga", 0.8107, 0.02, 0.2226], ["O", 0.6194, 0.7686, 0.11], ["O", 0.8388, 0.0068, 0.3852], ["O", 0.1489, 0.4305, 0.334], ["Ge", 0.7833, 0.3929, 0.3959], ["O", 0.4481, 0.5275, 0.7991], ["O", 0.3673, 0.065, 0.4822], ["O", 0.0336, 0.7469, 0.859], ["O", 0.8158, 0.8617, 0.223], ["Ge", 0.3075, 0.8412, 0.9355]]}, "run_times": ["r²SCAN and HSE06 on the channel's crystal in our DFT code (4 atoms): 11 s on 16 vCPUs (Intel Xeon).", "melt, quench and vibrations of the glass with PET-MAD, 6 runs (116 atoms): 2,116 to 2,447 s each on 4 vCPUs (AMD EPYC).", "r²SCAN relaxation of the glass in our DFT code, 6 runs (116 atoms): 174 to 456 s each on 16 vCPUs (AMD EPYC, Intel Xeon).", "levels of the glass in our DFT code, once with HSE06 and twice with dielectric-dependent PBE0, 6 runs (116 atoms): 401 to 1,393 s each on 16 vCPUs (AMD EPYC).", "melt and quench of the insulator on the channel with PET-MAD, 10 runs (304 atoms): 1,415 to 4,714 s each on 16 vCPUs (AMD EPYC).", "r²SCAN relaxation of the stack in our DFT code, 10 runs (394 atoms): 307 to 777 s each on 16 vCPUs (AMD EPYC, Intel Xeon)."]}